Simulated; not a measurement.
{"formula": "Li2CeSnCl8", "space_group": "P-1", "property": "electric field gradients and quadrupole couplings", "method": {"name": "r²SCAN+rVV10", "program": "dft", "known_error": "In our tests on 74 crystals, 83 quadrupole couplings of various elements lay typically 10% from the measured ones, and within 25% four times in five, though small ones can be far off."}, "notes": ["The gradients are for atoms at rest. Vzz is the tensor's principal value of largest size. A coupling is the size of eQVzz/h, for the isotope's tabulated quadrupole moment Q (Stone, IAEA, INDC(NDS)-0833, 2021). A site's number counts its element's sites in the structure's order.", "Spin–orbit coupling is left out, which can move the gradients at and beside Ce and Sn. In our tests it moved some heavy elements' by next to nothing, and Bi's in Bi₂Se₃ by over half."], "caution": "Some of these results are doubtful; see the notes after them.", "values": {"sites": {"Li": {"Vzz_1e21_V_per_m2": 0.075, "asymmetry": 0.52, "isotope": "7Li", "quadrupole_coupling_size_MHz": 0.073, "highest_NQR_line_MHz": 0.038}, "Ce": {"Vzz_1e21_V_per_m2": null}, "Sn": {"Vzz_1e21_V_per_m2": -8.07, "asymmetry": 0.81}, "Cl1": {"Vzz_1e21_V_per_m2": 6.49, "asymmetry": 0.93, "Vzz_axis": "at 64° to its shortest bond (to Ce)", "isotope": "35Cl", "quadrupole_coupling_size_MHz": 12.8, "highest_NQR_line_MHz": 7.27}, "Cl2": {"Vzz_1e21_V_per_m2": -5.42, "asymmetry": 0.63, "Vzz_axis": "at 58° to its shortest bond (to Li)", "isotope": "35Cl", "quadrupole_coupling_size_MHz": 10.7, "highest_NQR_line_MHz": 5.7}, "Cl3": {"Vzz_1e21_V_per_m2": 3.91, "asymmetry": 0.71, "Vzz_axis": "at 51° to its shortest bond (to Li)", "isotope": "35Cl", "quadrupole_coupling_size_MHz": 7.73, "highest_NQR_line_MHz": 4.18}, "Cl4": {"Vzz_1e21_V_per_m2": 6.42, "asymmetry": 0.23, "Vzz_axis": "at 57° to its shortest bond (to Li)", "isotope": "35Cl", "quadrupole_coupling_size_MHz": 12.7, "highest_NQR_line_MHz": 6.4}}}, "structure": {"cell": {"a": 6.295, "b": 6.461, "c": 8.416, "alpha": 107.67, "beta": 90.14, "gamma": 101.54}, "sites": [["Li", "2i", 0.4539, 0.6454, 0.6739], ["Ce", "1a", 0, 0, 0], ["Sn", "1b", 0, 0, 0.5], ["Cl", "2i", 0.1134, 0.7684, 0.1829], ["Cl", "2i", 0.0996, 0.7425, 0.702], ["Cl", "2i", 0.3869, 0.2511, 0.0518], ["Cl", "2i", 0.4108, 0.2608, 0.5594]], "relaxed_in": "r²SCAN+rVV10", "starting_structure": "a calculated one from the Alexandria database"}, "ground_state": {"method": "r²SCAN+rVV10", "program": "dft", "energy_above_hull_meV_per_atom": 128, "magnetic_order": "none"}, "notes_on_the_results": {"notes": ["In 10²¹ V/m², Vzz comes out as +10.1 (asymmetry 0.12) at Ce. That isn't given as a value, since the f shell may be partly filled, and this calculation can't be relied on for which of its orbitals are filled.", "By Löwdin's projections, Cl1's p orbital along the axis of Vzz holds 1.70 electrons, and the two across it 1.82 each on average; Cl2's p orbital along the axis of Vzz holds 1.89 electrons, and the two across it 1.77 each on average; Cl4's p orbital along the axis of Vzz holds 1.78 electrons, and the two across it 1.93 each on average. These counts move charge from anions to cations, so they compare only between sites with like neighbours, and to about 0.03 electron. In our tests an imbalance of under 0.2 electron followed the gradient poorly.", "Where the asymmetry is near 1, Vzz's sign and axis say little.", "The remaining notes are on the crystal's structure and ground state.", "In r²SCAN+rVV10, a gap as narrow as this crystal's is often half the real one, or less."]}, "run_times": {"this_property": ["r²SCAN+rVV10 single point with electric field gradients (12 atoms, 140 k-points): 49 s on 16 vCPUs (Intel Xeon).", "r²SCAN+rVV10 single point (12 atoms, 140 k-points): 46 s on 16 vCPUs (Intel Xeon).", "Together these used 25 vCPU-minutes."]}}